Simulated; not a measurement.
{"formula": "BaPuS3", "space_group": "Pnma", "property": "Bader charges", "method": {"name": "r²SCAN+rVV10, with Bader's analysis of the density", "program": "our DFT code", "known_error": "In our tests on over 100 crystals, our DFT code's and VASP's mean charges of an element differed by 0.01 e in the median, and by about 0.3 e at most, in perchlorates, where our DFT code's match a calculation with all the electrons."}, "notes": ["A Bader charge is not an oxidation state: in a salt it's usually smaller, and in an alloy it also counts how the atoms share the space.", "Our own script averages the atoms' charges, and gives any maximum of the density on a bond between two like atoms of a non-metal or metalloid to those atoms.", "The values leave out spin–orbit coupling.", "The remaining notes are on the crystal's structure and ground state.", "A partly filled 5f shell has several states in r²SCAN, and a calculation can end in one that is up to 0.1 eV per atom above the lowest, with another gap and another ranking of the magnetic orders.", "r²SCAN puts the filled 5f levels of plutonium too high and the empty ones too low, so the real gap may be much wider than r²SCAN's.", "r²SCAN+rVV10 can choose the wrong magnetic order, or give one to a crystal that really has none."], "caution": "The crystal's structure or ground state is in some doubt; see the notes after the results.", "structure": {"cell": {"a": 7.494, "b": 10.299, "c": 7.119}, "sites": [["Ba", "4c", 0.0629, 0.25, 0.4827], ["Pu", "4a", 0, 0, 0], ["S", "4c", 0.476, 0.25, 0.5851], ["S", "8d", 0.2013, 0.5435, 0.699]], "relaxed_in": "r²SCAN+rVV10", "starting_structure": "a calculated one from the Alexandria database"}, "values": {"mean_charges_e": {"Ba": 1.52, "Pu": 1.96, "S": -1.16}, "mean_basin_volumes_Å3": {"Ba": 27.2, "Pu": 18.5, "S": 30.6}}, "ground_state": {"method": "r²SCAN+rVV10", "program": "our DFT code", "energy_above_hull_meV_per_atom": 0, "magnetic_order": "ferromagnetic"}, "notes_on_the_results": {"notes": ["The remaining notes are on the crystal's structure and ground state.", "The ground state's moments on plutonium are the spins alone, without the orbital moments that spin–orbit coupling brings. The real moments on plutonium, and their order, may be quite different, or they may vanish."]}, "run_times": {"this_property": ["Our DFT code, r²SCAN+rVV10 single point with Bader charges (20 atoms, 128 k-points, spin-polarised): 3.2 min on 16 vCPUs (Intel Xeon)."]}}